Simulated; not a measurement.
{"reaction": "AlCl(OiPr)2 → Al(OiPr)2 + Cl", "what": "Loss of Cl from chlorodiisopropoxoaluminium as a radical, in the gas", "ligands": {"OiPr": "isopropoxo"}, "about": "Each species is calculated as one uncharged molecule in vacuum, in its lowest form found, whatever its form in a real solid, liquid or vapour. Molecules are chosen to fill series, and some have never been made.", "series": ["Loss of Cl from MCl(OiPr)2 as a radical, in the gas", "Loss of X from Al(OiPr)2X as a radical, in the gas", "Loss of Cl from AlClZ2 as a radical, in the gas", "Loss of Cl from AlClₙ(OiPr)₃₋ₙ as a radical, in the gas"], "method": {"program": "The DFT code, in Gaussian basis sets, with all electrons and scalar relativity (X2C).", "structures": "Shapes, conformers and spins were searched with the learned potential OrbMol-v2. The lowest few of each spin were then relaxed in PBE0-D3(BJ), which also gave the harmonic vibrations. That used x2c-TZVPPall on C and H, and the energies' basis on other atoms.", "energies": "Single points on those structures, each with a search for lower electronic states, in x2c-TZVPPall (quadruple zeta from K on) with added diffuse functions, and with no counterpoise correction. Open shells are unrestricted, and so is a singlet where that lowers it. Each species has the spin that is lowest in ωB97M-V, which is the main method. ωB97M(2) is a double hybrid.", "CCSD(T)": "On restricted Hartree–Fock orbitals, in x2c-TZVPPall, plus MP2's change on going to x2c-QZVPPall with added diffuse functions. Hf to Hg instead have cc-pwCVTZ-PP and cc-pwCVQZ-PP, with core potentials. The valence is correlated, with any shells just under it, and the rest is frozen. It isn't extrapolated to a complete basis.", "thermal_terms": "An ideal gas at 1 bar, of rigid rotors with PBE0-D3(BJ)'s unscaled harmonic vibrations. The entropy of modes under about 100 cm⁻¹ is damped by Grimme's formula. Only one conformer counts, so entropies and free energies of floppy molecules are rough. All the methods share these terms, and the spin–orbit shift.", "charges_and_bond_orders": "Intrinsic charges and spin populations come from the DFT code's own form of intrinsic atomic orbitals, and bond orders are Wiberg–Mayer indices in similar orbitals.", "spin_orbit_coupling": "Only degenerate radicals' first-order lowering is counted, from their PBE0 orbitals, or for a free atom from the DFT code's built-in PBE atom."}, "check_against_measurements": "This reaction counts as unchecked, as the check had too few cases like it. On 36 measured main-group bond enthalpies (nearly all to H, halogens or alkyls, and none of them to Ga or In), ωB97M-V is off by a mean of 10 kJ/mol (3.1%), and passes the marks that were set beforehand.", "check_of_the_search": "Of 139 random reactions that were searched again, with 2.5 times the effort and other random starts, 0 of 263 species and 2 of 32 saddles came out over 4 kJ/mol lower. The largest fall in a barrier was 41 kJ/mol (13%). The reaction enthalpies moved by a mean of 0.1 kJ/mol (0.04%). That leaves out 1 whose repeat hadn't ended.", "products_less_reactants": {"enthalpy_at_298_K_kJ_per_mol": {"ωB97M-V": 510.6, "PBE0-D3(BJ)": 487.0, "r²SCAN-D4": 491.0, "ωB97M(2)": 495.7, "CCSD(T)": 495.8}, "agreement": "The 5 values agree on its sign. They span 24 kJ/mol, or 5% of ωB97M-V's.", "its_parts_kJ_per_mol": {"ωB97M-V electronic energy": 518.2, "spin–orbit shift": -3.7, "PBE0-D3(BJ) zero-point energy": -6.8, "heating to 298 K": 2.8}, "PBE0-D3(BJ)_entropy_at_298_K_J_per_mol_K": 145, "ωB97M-V_Gibbs_energy_at_1_bar_kJ_per_mol": {"298 K": 467, "500 K": 437, "700 K": 407}, "D3(BJ)_dispersion's_part_of_PBE0's_value_kJ_per_mol": 6.3}, "the_broken_bond_in_PBE0-D3(BJ)": {"ligand": "Cl", "distances_Å": {"Al–Cl": 2.088}, "bond_order": 0.94, "relaxed_force_constant_N_per_m": 260, "ligand's_intrinsic_charge_e": -0.38, "ligand's_Bader_charge_e": -0.82, "electronic_energy_to_part_the_unrelaxed_fragments_kJ_per_mol": 496, "their_relaxation_afterwards_kJ_per_mol": {"the rest": -3, "the ligand": 0}}, "ceilings_on_the_rate": {"method": "A rough ceiling, as no path was searched: the equilibrium constant, times the rate at which the two products would rejoin if every collision of hard spheres 5 Å across did so, and at most kT/h. A barrier to rejoining, a change of spin or the need to line up makes the real rate lower, perhaps by powers of ten. It's the forward rate alone, in the high-pressure limit, so a small molecule at a reactor's pressure can be far slower, and a surface far faster. The rates aren't checked against measurements, and an error of 10 kJ/mol changes one 8-fold at 300 °C. The methods share their entropies, whose error can be tenfold too, and isn't in the spread.", "200 °C": {"log10_of_the_rate_per_s": {"ωB97M-V": -38.8, "PBE0-D3(BJ)": -36.2, "r²SCAN-D4": -36.7, "ωB97M(2)": -37.2, "CCSD(T)": -37.2}, "spread_across_methods_in_powers_of_ten": 2.6, "in_ωB97M-V": {"set_by": "the products' parting", "ΔH_kJ_per_mol": 511, "log10_of_the_prefactor_of_exp(−ΔH/RT)_per_s": 17.5}}, "300 °C": {"log10_of_the_rate_per_s": {"ωB97M-V": -29.0, "PBE0-D3(BJ)": -26.9, "r²SCAN-D4": -27.2, "ωB97M(2)": -27.7, "CCSD(T)": -27.7}, "spread_across_methods_in_powers_of_ten": 2.1, "in_ωB97M-V": {"set_by": "the products' parting", "ΔH_kJ_per_mol": 511, "log10_of_the_prefactor_of_exp(−ΔH/RT)_per_s": 17.5}}, "400 °C": {"log10_of_the_rate_per_s": {"ωB97M-V": -22.1, "PBE0-D3(BJ)": -20.3, "r²SCAN-D4": -20.6, "ωB97M(2)": -21.0, "CCSD(T)": -21.0}, "spread_across_methods_in_powers_of_ten": 1.8, "in_ωB97M-V": {"set_by": "the products' parting", "ΔH_kJ_per_mol": 511, "log10_of_the_prefactor_of_exp(−ΔH/RT)_per_s": 17.5}}}, "species": [{"species": "AlCl(OiPr)2", "name": "chlorodiisopropoxoaluminium", "formula": "C6H14AlClO2", "spin": "singlet", "starts_relaxed": {"by the learned potential": 36, "by DFT, until clearly higher": 3}, "in_PBE0-D3(BJ)": {"bonds_to_the_centre": [{"ligand": "Cl", "count": 1, "distances_Å": {"Al–Cl": 2.088}, "bond_order": 0.94, "relaxed_force_constant_N_per_m": 260, "ligand's_intrinsic_charge_e": -0.38}, {"ligand": "OiPr", "count": 2, "distances_Å": {"Al–O": 1.673}, "bond_order": 0.82, "relaxed_force_constant_N_per_m": 424, "ligand's_intrinsic_charge_e": -0.46}], "angles_degrees": {"Cl–Al–O": [117, 122], "O–Al–O": [121]}, "centre's_charge_e": {"intrinsic": 1.3, "Bader": 2.48}, "dipole_moment_D": 2.19, "highest_filled_level_eV": -8.1, "orbital_gap_eV": 7.48, "zero_point_energy_kJ_per_mol": 523.0, "entropy_at_298_K_J_per_mol_K": 484, "strongest_harmonic_infrared_bands_[cm⁻¹,km/mol]": [[681, 122], [1064, 122], [1211, 444], [1222, 164], [3129, 135]], "atoms_Å": "Al 0.000 0.000 0.000; Cl -1.075 0.826 1.588; C -0.149 -1.806 -2.863; C 0.047 -2.415 -1.488; C 1.496 -2.782 -1.231; O -0.429 -1.542 -0.486; H -1.197 -1.544 -3.018; H 0.458 -0.902 -2.964; H 0.148 -2.506 -3.646; H -0.563 -3.323 -1.416; H 1.609 -3.209 -0.233; H 2.128 -1.893 -1.307; H 1.849 -3.515 -1.959; C 0.888 3.208 -0.918; C 1.872 2.087 -0.647; C 2.543 2.230 0.705; O 1.239 0.831 -0.759; H 0.111 3.228 -0.150; H 1.393 4.177 -0.916; H 0.414 3.073 -1.891; H 2.646 2.107 -1.424; H 3.235 1.404 0.876; H 1.796 2.231 1.503; H 3.104 3.164 0.763"}}, {"species": "Al(OiPr)2", "name": "diisopropoxoaluminium", "formula": "C6H14AlO2", "spin": "doublet", "⟨S²⟩_in_ωB97M-V": 0.751, "starts_relaxed": {"by the learned potential": 44, "by DFT, until clearly higher": 3}, "in_PBE0-D3(BJ)": {"bonds_to_the_centre": [{"ligand": "OiPr", "count": 2, "distances_Å": {"Al–O": 1.694}, "bond_order": 0.83, "relaxed_force_constant_N_per_m": 363, "ligand's_intrinsic_charge_e": -0.48}], "angles_degrees": {"O–Al–O": [120]}, "centre's_charge_e": {"intrinsic": 0.95, "Bader": 1.7}, "centre's_intrinsic_spin_population": 0.88, "dipole_moment_D": 1.04, "highest_filled_level_eV": -5.85, "orbital_gap_eV": 3.52, "zero_point_energy_kJ_per_mol": 516.3, "entropy_at_298_K_J_per_mol_K": 464, "strongest_harmonic_infrared_bands_[cm⁻¹,km/mol]": [[1068, 129], [1178, 182], [1197, 213], [1208, 119], [3130, 144]], "atoms_Å": "Al 0.000 0.000 0.000; C 3.250 -0.259 -2.118; C 2.353 -1.120 -1.251; C 3.146 -2.127 -0.441; O 1.627 -0.288 -0.376; H 3.823 -0.873 -2.816; H 2.658 0.456 -2.693; H 3.948 0.301 -1.492; H 1.659 -1.667 -1.904; H 3.839 -1.608 0.225; H 2.480 -2.739 0.169; H 3.720 -2.787 -1.094; C 1.255 1.266 2.927; C 0.332 2.033 1.999; C 1.089 3.043 1.158; O -0.394 1.145 1.175; H 1.767 1.943 3.615; H 0.689 0.542 3.515; H 2.011 0.730 2.347; H -0.410 2.567 2.605; H 1.844 2.536 0.551; H 1.593 3.777 1.790; H 0.406 3.573 0.493"}}, {"species": "Cl", "name": "chlorine atom", "formula": "Cl", "smiles": "[Cl]", "spin": "doublet", "⟨S²⟩_in_ωB97M-V": 0.752}], "run_times": ["search over shapes, conformers and spins, with the learned potential OrbMol-v2, 2 runs (23 to 24 atoms): 155 to 224 s each on 4 vCPUs (AMD EPYC).", "PBE0-D3(BJ) relaxations and vibrations, in the DFT code, 2 runs (23 to 24 atoms): 282 to 338 s each on 8 vCPUs (AMD EPYC).", "single points in four functionals, with PBE0's charges and bond orders, in the DFT code, 2 runs (23 to 24 atoms): 96 to 152 s each on 8 vCPUs (AMD EPYC).", "PBE0-D3(BJ) relaxations and vibrations, in the DFT code (1 atoms): 5 s on 4 vCPUs (Intel Xeon).", "single points in four functionals, with PBE0's charges and bond orders, in the DFT code (1 atoms): 7 s on 4 vCPUs (Intel Xeon).", "CCSD(T) in a triple-zeta basis, and MP2 in a quadruple-zeta one, in the DFT code (24 atoms): 779 s on 32 vCPUs (AMD EPYC).", "CCSD(T) in a triple-zeta basis, and MP2 in a quadruple-zeta one, in the DFT code (23 atoms): 48 s on one H200.", "CCSD(T) in a triple-zeta basis, and MP2 in a quadruple-zeta one, in the DFT code (1 atoms): 4 s on 4 vCPUs (AMD EPYC).", "PBE0-D3(BJ) single points of the two unrelaxed fragments, in the DFT code (23 atoms): 11 s on 8 vCPUs (AMD EPYC)."]}